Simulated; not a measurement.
{"formula": "LaAl2Ge2", "space_group": "P-3m1", "property": "vacancy", "of": {"defect": "La vacancy", "charge": 0}, "method": {"name": "r²SCAN supercell, relaxed in a fixed cell", "program": "dft", "known_error": "In 25 pure metals the vacancy's energy was 0.3 eV from the measured one on average and up to 1.1 eV off; no alloy or metallic compound was checked, and of magnetic compounds only two oxides, whose O vacancies were 0.3 and 0.9 eV too high."}, "notes": ["It is in a supercell of 50 atoms that repeats every 10.3 Å.", "Its cell was run without spin, so no moment was looked for.", "In the compound the chemical potential of La is at most its element's, and wherever it is lower, the vacancy costs less by as much."], "values": {"formation_energy_with_its_atom_put_in_its_element_eV": 2.82, "the_same_with_no_atom_moved_eV": 2.93, "element_as": "double hcp La (space group P6_3/mmc)", "change_of_net_moment_muB": null}, "structure": {"cell": {"a": 4.285, "c": 7.07}, "sites": [["La", "1a", 0, 0, 0], ["Al", "2d", "1/3", "2/3", 0.3644], ["Ge", "2d", "1/3", "2/3", 0.7271]], "relaxed_in": "r²SCAN", "starting_structure": "a measured one from the Crystallography Open Database"}, "ground_state": {"method": "r²SCAN", "program": "dft", "energy_above_hull_meV_per_atom": 0, "magnetic_order": "none"}, "notes_on_the_results": {"notes": ["Relaxing moves the nearest atoms: 6 Ge by 0.05 Å inwards; 6 Al by 0.04 Å inwards.", "A learned potential (PET-OMat) gave DFT its first guess, and found no other low minimum by pushing the atoms around this vacancy."]}, "run_times": {"this_property": ["The learned potential PET-OMat, relaxations of a supercell with a vacancy (49 atoms, 1 defect position): 20 s on 16 vCPUs (Intel Xeon).", "r²SCAN relaxation in a fixed cell, 2 runs (18 k-points, 4 steps): 17 s (50 atoms) and 19 s (49 atoms) on 16 vCPUs (AMD EPYC).", "r²SCAN single point, 3 runs: from 17 s (49 atoms, 18 k-points) to 2.1 min (49 atoms, 144 k-points) on 16 vCPUs (AMD EPYC), summing to 2.7 min.", "r²SCAN single point (5 atoms, 180 k-points): 9 s on 4 vCPUs (AMD EPYC).", "Together these used 59 vCPU-minutes.", "Its runs, timed or not, include those on the perfect crystal, but not any shared ones behind its element's energy."]}}